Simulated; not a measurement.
{"formula": "Ca2AsI", "space_group": "R-3m", "property": "lattice thermal conductivity", "of": {"temperature_K": 300}, "method": {"name": "the phonons' Boltzmann equation with three-phonon, four-phonon and isotope scattering, and wave-like tunnelling between branches, on forces from r²SCAN+rVV10", "program": "The DFT code, phono3py 4.13 and FourPhonon 1.3, with our own scripts for the force constants", "known_error": "In our test of r²SCAN near 300 K on 44 crystals that are bonded in three dimensions, it lay typically 13% above single crystals' measured values and 50% above polycrystals', and one in ten was off by a factor of 2."}, "notes": ["The conductivity is a mean over directions, for the perfect lattice as it is at 0 K, whether or not that survives to this temperature.", "The force constants were fitted to the forces in 108 randomly displaced supercells, with Born charges found by perturbation theory with r²SCAN.", "The strongest bonds set the cubic forces' share, which says little of a loosely held atom.", "The carriers' medians are weighted by the heat that each mode carries, and that of the free path needn't be the product of the other two. These medians follow whichever modes still carry the heat, so more scattering can raise them.", "Branches are counted from the lowest at each wavevector.", "The phonons' mesh has 3,969 wavevectors, and a listed mode's share of the heat is that of all its equivalent wavevectors together. The modes nearest Γ also stand for the longer waves that the mesh misses, so their shares, and those of the lowest frequencies, depend on the mesh.", "Tunnelling between branches is in the conductivity, and is left out of the shares of the heat and of the medians.", "Wavevectors q are in the reciprocal axes of the conventional cell.", "The values leave out spin–orbit coupling.", "The remaining notes are on the crystal's structure and ground state.", "The gap in r²SCAN+rVV10 is typically 20 to 30% too narrow, by our tests."], "values": {"conductivity_W_per_m_K": 2.5, "conductivity_by_axis_W_per_m_K": {"a": 2.9, "b": 2.9, "c": 1.6}, "isotopically_pure_conductivity_W_per_m_K": 2.5, "conductivity_in_100_nm_grains_W_per_m_K": 2.0, "conductivity_by_axis_within_one_100_nm_grain_W_per_m_K": {"a": 2.4, "b": 2.4, "c": 1.2}, "frequency_below_which_heat_is_carried_in_100_nm_grains_cm-1": {"50%": 64, "90%": 185}, "percent_of_heat_by_the_lowest_three_branches_in_100_nm_grains": 54, "lattice_thermal_diffusivity_mm2_per_s": 1.9, "isochoric_heat_capacity_MJ_per_m3_K": 1.31, "heat_carriers": {"median_free_path_nm": 11, "median_speed_km_per_s": 1.9, "median_lifetime_ps": 6.5, "percent_of_heat_capacity_that_carries_half_the_heat": 4.7}, "frequency_below_which_heat_is_carried_cm-1": {"50%": 55, "90%": 167}, "percent_of_heat_by_frequency_cm-1": {"0 to 25": 16, "25 to 50": 28, "50 to 75": 20, "75 to 100": 11, "100 to 125": 12, "125 to 150": 1, "150 to 175": 3, "175 to 200": 2, "200 to 225": 4, "over 225": 3}, "percent_of_heat_by_branch": {"1": 24, "2": 22, "3": 16, "4": 5, "5": 15, "6": 7, "7 to 12": 12}, "modes_that_carry_the_most_heat": [{"branch": 3, "at": "q = (1/21, 0, 0)", "equivalent_wavevectors": 6, "frequency_cm-1": 18, "speed_km_per_s": 4.2, "lifetime_ps": 40, "percent_of_heat": 2.6}, {"branch": 1, "at": "q = (0, 1/21, 1/3)", "equivalent_wavevectors": 6, "frequency_cm-1": 16, "speed_km_per_s": 2.3, "lifetime_ps": 91, "percent_of_heat": 1.9}, {"branch": 2, "at": "q = (1/21, 0, 0)", "equivalent_wavevectors": 6, "frequency_cm-1": 11, "speed_km_per_s": 2.6, "lifetime_ps": 71, "percent_of_heat": 1.7}, {"branch": 3, "at": "q = (0, 0, 1/3)", "equivalent_wavevectors": 2, "frequency_cm-1": 19, "speed_km_per_s": 3.7, "lifetime_ps": 67, "percent_of_heat": 1.6}, {"branch": 2, "at": "q = (1/21, 0, 1/3)", "equivalent_wavevectors": 6, "frequency_cm-1": 15, "speed_km_per_s": 2.3, "lifetime_ps": 62, "percent_of_heat": 1.3}, {"branch": 3, "at": "q = (0, 1/21, 1/3)", "equivalent_wavevectors": 6, "frequency_cm-1": 25, "speed_km_per_s": 3.7, "lifetime_ps": 21, "percent_of_heat": 1.1}, {"branch": 1, "at": "q = (1/21, 1/21, 2/3)", "equivalent_wavevectors": 12, "frequency_cm-1": 28, "speed_km_per_s": 2.1, "lifetime_ps": 42, "percent_of_heat": 0.9}, {"branch": 2, "at": "q = (2/21, 0, 1/3)", "equivalent_wavevectors": 6, "frequency_cm-1": 23, "speed_km_per_s": 2.2, "lifetime_ps": 66, "percent_of_heat": 0.8}], "heat_capacity_weighted_anharmonic_linewidth_percent_of_frequency": 2.0, "cubic_forces_at_classical_thermal_displacements_percent_of_harmonic": 19, "four_phonon_percent_of_heat_carrying_phonons_scattering": 13, "tunnelling_percent_of_conductivity": 3}, "structure": {"cell": {"a": 4.361, "c": 22.166}, "sites": [["Ca", "6c", 0, 0, 0.2683], ["As", "3a", 0, 0, 0], ["I", "3b", 0, 0, 0.5]], "relaxed_in": "r²SCAN+rVV10", "starting_structure": "a measured one from the Crystallography Open Database"}, "ground_state": {"method": "r²SCAN+rVV10", "program": "dft", "energy_above_hull_meV_per_atom": 0, "magnetic_order": "none"}, "notes_on_the_results": {"notes": ["The conductivity would be 17% higher without four-phonon scattering, and 4% lower in the relaxation-time approximation.", "Our own correction for the longest sound waves, which phono3py's mesh samples poorly, gives 5% of the conductivity.", "The grains' walls are taken to scatter every phonon. The conductivity in grains includes 0.07 W/(m K) of tunnelling, which was calculated again with the walls' scattering added to the modes' widths. The values by axis within one grain include tunnelling.", "By the fitted force constants, the lowest optical mode at Γ is 65 cm⁻¹, moving the atoms mostly perpendicular to c, with 55% of its kinetic energy on I, 24% on As and 21% on Ca; and the lowest mode of the waves that double the cell, at q = (0, 0, 3/2), is 46 cm⁻¹, moving the atoms mostly perpendicular to c, with 51% of its kinetic energy on As and 49% on Ca. A mode can be low because its atoms are heavy, so these shares needn't show which atom is held most loosely.", "A separate calculation of its harmonic spectrum, by frozen waves, found no imaginary mode at its own wavevectors."]}, "run_times": {"this_property": ["Drawing of randomly displaced supercells: 1 s on 4 vCPUs (AMD EPYC).", "r²SCAN+rVV10 single point, 80 runs: from 9 s (24 atoms, 12 k-points) to 28 s (32 atoms, 18 k-points) on 16 vCPUs (AMD EPYC), summing to 17 min.", "r²SCAN+rVV10 single point, 32 runs: from 10 s (16 atoms, 2×2×2 k-mesh) to 23 s (24 atoms, 2×2×2 k-mesh) on 4 vCPUs (AMD EPYC), summing to 9.7 min.", "r²SCAN DFPT permittivity and Born charges with their ground state (4 atoms, 108 k-points, further k-points of its own for the field's response): 33 s on 4 vCPUs (Intel Xeon Platinum 8375C).", "phono3py and FourPhonon, phonon Boltzmann transport with three-phonon scattering and randomly sampled four-phonon processes, after a fit of force constants to given forces (4 atoms, 3,969 three-phonon q-points): 3.0 min on 16 vCPUs (AMD EPYC).", "Together these used 6.0 vCPU-hours."]}}